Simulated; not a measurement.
{"material": "amorphous SiO₂/largely crystalline HfO₂ with an oxide layer of 75% Y and 25% Ti", "family": "dipole layers between amorphous silica and largely crystalline hafnia", "design": {"dopant": "Ti", "codopant": "Y", "share": 75}, "added_cations_1e14_per_cm2": {"Ti": 1.81, "Y": 5.44}, "method": "Learned potentials made this structure. NEP89 quenched the two films, and PET-MAD relaxed them, and then, with every mass set to 25 u, melted the middle of the stack at 5000 K, held it at 3200 K for 4.5 ps, cooled it to 1400 K in 9 ps and then to 100 K, and relaxed it. r²SCAN at 500 eV (PAW, Γ point, dipole correction) then relaxed it for up to 12 steps, towards 0.12 eV/Å. Atoms tagged 0 stayed where the potentials put them, and those tagged 2 moved as one body. The undoped stacks' and crystalline oxides' values were calculated beforehand in the DFT code, with the same PAW files. A threshold shift is the vacuum step of a blank, which is the same stack with a layer of HfO₂, less this stack's.", "check_against_measurements": "This method missed its check: for six elements, differences between mean shifts were 0.32 V off, where 0.25 was allowed and predicting no change gives 0.44. That supports a large change's direction, and not its size. The other quantities are unchecked. Measured with Ti alone, in other stacks: about +0.25 V for 1 nm of its oxide (Maeng et al., Applied Physics Letters 96, 082905, 2010). Measured with Y alone, in other stacks: −0.14 V for 0.1 nm of its oxide, and −0.22 V for 0.7 nm (Zheng et al., IEEE Transactions on Electron Devices, 2022).", "limits": "There is no silicon channel, gate metal or fixed charge, and the layer was put at the interface by hand. The potentials have no explicit long-range electrostatics. PET-MAD's energies favour large dipoles more than r²SCAN's do, so it probably exaggerates differences between layers. The slab's free faces can set its gap. The melt's height is fixed by an assumed volume for each oxide, which the added thickness mostly repeats.", "note": "This is one small glass. Its step scatters from glass to glass by 0.6 to 1.2 V, depending on the layer, so only the mean of many is a prediction. A state's shares are as the DFT code divides it among the atoms, and another division would give other shares.", "zero_of_the_shifts": "The blank only adds HfO₂ to HfO₂, which should shift nothing, yet its vacuum step lies 0.26 ± 0.05 V from that of the stack with no layer, for an unknown cause. So the zero of these shifts is unsure by about that much, and those from the blank were mostly more negative than the measured ones. This layer's mean shift is negative from the blank and positive from the stack with no layer, so the calculation doesn't show which way it moves a threshold.", "threshold_shift_of_all_cells_V": {"mean": -0.217, "standard_error": 0.07, "cells": 128, "mean_from_the_stack_with_no_layer": 0.047}, "r2SCAN": {"vacuum_step_hafnia_less_silica_eV": -1.057, "slab_gap_eV": 3.498, "highest_filled_state_shares": {"O": 0.93, "Si": 0.0, "Hf": 0.03, "Y": 0.02, "Ti": 0.01}, "lowest_empty_state_shares": {"O": 0.24, "Si": 0.01, "Hf": 0.0, "Y": 0.03, "Ti": 0.72}, "threshold_shift_V": 0.05, "largest_force_left_eV_per_angstrom": 0.847, "dopants": {"Ti": {"effective_coordination_number": 4.4, "oxygen_bond_angstrom": 1.894, "share_of_its_oxygens_on_Si": 0.27, "share_of_its_oxygens_on_Hf": 0.36}, "Y": {"effective_coordination_number": 5.79, "oxygen_bond_angstrom": 2.265, "share_of_its_oxygens_on_Si": 0.21, "share_of_its_oxygens_on_Hf": 0.68}}, "Si_O_Si_bridges": 45, "oxygens_on_one_Si": 6, "O_O_bonds": 0}, "structure_from_the_learned_potentials": {"cell_angstrom": [10.5, 10.5, 29.0], "elements": "O Si O Si O O O O O O Si O Si O O O O Si O Si O O O Si O O Si O O O O Si Si Si O O Si O Si O O O O O O O Si Si Si O Si O Si Si O Si O O O O Si O Si Si O O O O O O Si O O Hf O O Hf Hf Hf Hf O Hf O O Hf O Hf Hf Hf Hf O Hf O O O Hf O O Hf Hf O O O O O O O O O O O Hf Hf O O O O O Hf O Hf Hf O Hf Hf O O O Hf O O O O O O O Hf O O O O O O O O O Y O Y Y O Y O O O O O Y O O Y Ti O O Ti", "tags": "011100111010010010100100011001100000111000110001110100000111101111111011211212222112122221111221122112222122121211212221211211122221121111121211111111111111111111111", "positions_angstrom": [[3.092, 1.121, 7.561], [0.186, 8.627, 11.452], [5.307, 4.764, 12.024], [5.479, 7.982, 10.278], [2.183, 6.984, 5.769], [3.866, 6.94, 7.81], [1.686, 2.198, 9.544], [10.213, 7.888, 10.095], [2.9, 0.814, 11.412], [9.058, 6.115, 8.479], [2.81, 9.819, 10.702], [5.565, 9.463, 7.402], [1.804, 0.98, 8.526], [0.457, 5.377, 10.222], [3.583, 2.873, 5.746], [0.832, 9.074, 6.408], [9.918, 10.035, 11.475], [8.568, 6.41, 6.968], [2.052, 10.078, 9.294], [7.041, 9.083, 7.964], [3.903, 4.361, 8.044], [0.641, 6.492, 14.856], [1.005, 6.893, 8.081], [4.42, 4.039, 6.529], [9.868, 6.897, 6.079], [5.238, 6.473, 9.679], [5.427, 3.265, 11.273], [9.535, 0.22, 5.4], [8.294, 2.97, 8.029], [8.802, 0.884, 13.383], [4.212, 9.017, 10.449], [8.001, 0.454, 5.932], [0.483, 0.132, 6.134], [3.167, 1.306, 5.955], [6.786, 10.088, 5.195], [8.024, 4.979, 6.346], [1.772, 5.079, 11.135], [6.499, 3.268, 10.035], [8.642, 4.476, 12.286], [7.524, 7.674, 7.21], [7.779, 2.079, 5.754], [0.487, 0.898, 7.581], [6.731, 8.735, 9.523], [7.699, 5.826, 12.166], [7.997, 10.326, 7.462], [5.934, 3.531, 6.736], [3.774, 6.914, 6.166], [8.04, 2.816, 9.786], [2.649, 2.342, 10.846], [1.796, 8.883, 11.546], [7.532, 3.424, 6.678], [5.853, 6.689, 14.02], [3.947, 5.738, 8.917], [5.308, 9.598, 5.805], [4.627, 8.132, 5.454], [0.841, 7.464, 6.557], [4.285, 0.281, 5.388], [8.259, 1.331, 10.556], [5.886, 7.572, 11.823], [7.313, 9.776, 12.238], [8.542, 0.31, 11.858], [4.343, 5.45, 5.701], [10.426, 6.536, 9.243], [6.139, 6.058, 12.518], [8.875, 3.825, 10.773], [1.844, 6.028, 12.448], [1.889, 3.533, 11.658], [2.936, 5.56, 10.129], [5.608, 2.132, 12.36], [1.712, 0.873, 5.323], [0.472, 6.305, 13.299], [4.06, 2.984, 10.457], [3.772, 3.178, 21.799], [6.592, 8.445, 18.58], [8.009, 3.301, 18.05], [8.973, 8.424, 23.753], [1.578, 8.273, 17.726], [10.27, 3.173, 23.381], [2.358, 8.426, 22.28], [5.022, 3.174, 23.383], [6.493, 10.174, 21.991], [9.304, 3.04, 16.462], [2.731, 3.333, 18.171], [9.022, 6.672, 21.796], [9.234, 10.167, 19.695], [8.972, 1.426, 23.753], [10.269, 6.673, 23.381], [10.271, 10.172, 23.382], [7.607, 1.423, 22.278], [1.408, 4.966, 18.61], [2.641, 8.358, 20.009], [4.074, 3.075, 19.752], [5.314, 3.163, 18.115], [9.022, 10.172, 21.796], [3.724, 8.426, 23.757], [6.516, 4.998, 18.237], [0.098, 8.868, 16.527], [3.723, 4.93, 23.757], [2.357, 4.926, 22.282], [4.01, 6.732, 19.683], [5.37, 6.886, 17.989], [0.914, 4.924, 23.804], [3.723, 1.427, 23.756], [8.973, 4.925, 23.754], [1.244, 6.675, 21.992], [5.866, 4.873, 16.404], [9.023, 3.174, 21.795], [6.166, 8.423, 23.801], [2.363, 10.199, 18.122], [6.495, 3.173, 21.992], [10.044, 5.036, 12.869], [5.021, 10.173, 23.382], [1.491, 1.602, 17.9], [7.888, 8.36, 20.179], [6.165, 1.423, 23.804], [10.437, 4.977, 20.01], [1.244, 3.174, 21.994], [1.244, 10.176, 21.993], [7.608, 4.923, 22.278], [7.961, 1.49, 20.114], [2.356, 1.425, 22.282], [9.33, 6.731, 19.63], [0.148, 3.412, 18.021], [7.607, 8.424, 22.278], [3.86, 10.176, 19.661], [2.642, 4.956, 20.208], [2.604, 1.472, 20.076], [3.772, 10.175, 21.798], [5.02, 6.673, 23.382], [6.493, 6.673, 21.991], [3.773, 6.676, 21.797], [7.913, 4.893, 20.075], [2.933, 1.611, 16.398], [0.915, 8.424, 23.805], [10.39, 1.23, 19.251], [3.388, 4.415, 15.627], [9.222, 3.211, 19.716], [5.111, 1.29, 19.768], [10.388, 8.536, 19.44], [0.915, 1.423, 23.805], [0.186, 6.498, 17.934], [6.165, 4.922, 23.803], [5.143, 4.984, 19.772], [5.177, 8.491, 19.999], [2.743, 6.441, 18.067], [7.966, 9.97, 18.116], [4.053, 10.257, 16.051], [7.927, 3.508, 13.326], [6.804, 1.878, 14.058], [9.387, 6.879, 16.023], [5.542, 9.662, 14.47], [6.645, 1.363, 17.999], [5.254, 9.951, 17.861], [5.37, 1.815, 15.834], [10.304, 7.706, 12.725], [9.046, 4.782, 15.81], [8.047, 1.498, 16.018], [9.416, 10.371, 15.377], [7.941, 6.77, 18.08], [0.216, 1.471, 16.306], [4.352, 6.32, 15.856], [4.153, 3.088, 16.49], [3.066, 8.303, 16.286], [8.095, 8.524, 14.828], [6.691, 8.647, 13.621]]}, "structure_after_r2SCAN": {"cell_angstrom": [10.5, 10.5, 29.0], "elements": "O Si O Si O O O O O O Si O Si O O O O Si O Si O O O Si O O Si O O O O Si Si Si O O Si O Si O O O O O O O Si Si Si O Si O Si Si O Si O O O O Si O Si Si O O O O O O Si O O Hf O O Hf Hf Hf Hf O Hf O O Hf O Hf Hf Hf Hf O Hf O O O Hf O O Hf Hf O O O O O O O O O O O Hf Hf O O O O O Hf O Hf Hf O Hf Hf O O O Hf O O O O O O O Hf O O O O O O O O O Y O Y Y O Y O O O O O Y O O Y Ti O O Ti", "tags": "011100111010010010100100011001100000111000110001110100000111101111111011211212222112122221111221122112222122121211212221211211122221121111121211111111111111111111111", "positions_angstrom": [[3.092, 1.121, 7.561], [0.158, 8.567, 11.479], [5.204, 4.948, 11.816], [5.504, 7.981, 10.22], [2.183, 6.984, 5.769], [3.866, 6.94, 7.81], [1.678, 2.171, 9.574], [10.315, 7.64, 10.222], [2.987, 0.811, 11.414], [9.058, 6.115, 8.479], [2.81, 9.81, 10.717], [5.565, 9.463, 7.402], [1.804, 0.98, 8.526], [0.486, 5.144, 10.087], [3.583, 2.873, 5.746], [0.832, 9.074, 6.408], [9.741, 9.861, 11.197], [8.568, 6.41, 6.968], [2.08, 10.078, 9.3], [7.041, 9.083, 7.964], [3.903, 4.361, 8.044], [0.744, 6.358, 14.839], [1.005, 6.893, 8.081], [4.42, 4.039, 6.529], [9.868, 6.897, 6.079], [5.257, 6.482, 9.628], [5.422, 3.478, 11.061], [9.535, 0.22, 5.4], [8.294, 2.97, 8.029], [8.908, 0.874, 13.091], [4.196, 8.944, 10.516], [8.001, 0.454, 5.932], [0.483, 0.132, 6.134], [3.167, 1.306, 5.955], [6.786, 10.088, 5.195], [8.024, 4.979, 6.346], [1.773, 5.023, 11.083], [6.486, 3.478, 9.826], [8.675, 4.362, 12.435], [7.524, 7.674, 7.21], [7.779, 2.079, 5.754], [0.487, 0.898, 7.581], [6.739, 8.78, 9.512], [7.639, 5.631, 12.464], [7.997, 10.326, 7.462], [5.934, 3.531, 6.736], [3.774, 6.914, 6.166], [7.998, 2.866, 9.733], [2.689, 2.33, 10.836], [1.738, 8.977, 11.606], [7.532, 3.424, 6.678], [5.631, 6.908, 13.845], [3.947, 5.738, 8.917], [5.308, 9.598, 5.805], [4.627, 8.132, 5.454], [0.841, 7.464, 6.557], [4.285, 0.281, 5.388], [8.206, 1.341, 10.348], [6.151, 7.568, 11.664], [7.11, 10.029, 12.064], [8.501, 0.313, 11.627], [4.343, 5.45, 5.701], [10.464, 6.406, 9.224], [6.106, 6.109, 12.499], [8.763, 3.751, 10.908], [1.816, 6.08, 12.315], [1.97, 3.516, 11.686], [2.943, 5.569, 10.121], [5.804, 2.447, 12.172], [1.712, 0.873, 5.323], [0.521, 6.279, 13.279], [4.061, 2.986, 10.344], [3.667, 3.446, 21.19], [6.479, 8.699, 17.99], [7.856, 3.528, 17.451], [8.868, 8.693, 23.144], [1.515, 8.53, 17.308], [10.165, 3.442, 22.773], [2.253, 8.694, 21.672], [4.917, 3.442, 22.774], [6.388, 10.442, 21.382], [9.023, 3.343, 15.68], [2.631, 3.645, 17.541], [8.917, 6.941, 21.187], [9.129, 10.436, 19.101], [8.868, 1.695, 23.144], [10.164, 6.941, 22.772], [10.166, 10.441, 22.773], [7.502, 1.692, 21.669], [1.26, 5.215, 18.024], [2.523, 8.6, 19.35], [3.948, 3.343, 19.15], [5.217, 3.363, 17.588], [8.917, 10.441, 21.187], [3.619, 8.695, 23.148], [6.428, 5.217, 17.577], [0.044, 9.099, 16.09], [3.618, 5.199, 23.149], [2.252, 5.195, 21.673], [3.943, 6.962, 19.081], [5.289, 7.136, 17.371], [0.809, 5.192, 23.195], [3.618, 1.695, 23.147], [8.868, 5.194, 23.145], [1.14, 6.944, 21.384], [5.439, 4.979, 15.876], [8.918, 3.442, 21.186], [6.061, 8.691, 23.193], [2.265, 10.515, 17.531], [6.39, 3.442, 21.384], [10.099, 5.018, 12.819], [4.916, 10.441, 22.774], [1.354, 1.953, 17.255], [7.768, 8.647, 19.593], [6.06, 1.692, 23.195], [10.326, 5.186, 19.444], [1.139, 3.442, 21.385], [1.139, 10.444, 21.384], [7.503, 5.192, 21.669], [7.843, 1.735, 19.512], [2.252, 1.693, 21.673], [9.205, 6.985, 19.085], [-0.002, 3.732, 17.34], [7.502, 8.693, 21.67], [3.762, 10.461, 19.068], [2.542, 5.213, 19.599], [2.484, 1.77, 19.468], [3.667, 10.443, 21.189], [4.916, 6.941, 22.773], [6.388, 6.942, 21.382], [3.668, 6.945, 21.189], [7.806, 5.18, 19.449], [2.756, 1.914, 15.775], [0.81, 8.692, 23.197], [10.255, 1.519, 18.62], [3.159, 4.598, 14.929], [9.11, 3.465, 19.06], [4.987, 1.544, 19.264], [10.29, 8.827, 18.942], [0.81, 1.691, 23.197], [0.097, 6.815, 17.502], [6.06, 5.191, 23.195], [5.073, 5.25, 19.145], [5.063, 8.726, 19.417], [2.666, 6.651, 17.457], [7.908, 10.173, 17.495], [3.815, 10.551, 15.572], [8.276, 3.338, 13.618], [6.7, 1.501, 13.773], [9.305, 7.171, 15.631], [5.433, 9.913, 14.133], [6.526, 1.607, 17.514], [5.124, 10.225, 17.334], [5.21, 2.011, 15.305], [10.305, 7.728, 12.838], [8.562, 5.224, 15.598], [7.867, 1.647, 15.668], [9.332, 10.584, 15.157], [7.849, 7.091, 17.528], [0.041, 1.805, 15.707], [3.945, 6.567, 15.444], [4.061, 3.422, 15.878], [2.899, 8.581, 15.764], [7.933, 8.736, 14.527], [6.546, 8.774, 13.387]]}, "run_times": ["melt and quench of 2 cells with the learned potential PET-MAD, 64 runs (165 atoms): 2,120 to 9,281 s each on 4 vCPUs (AMD EPYC, Intel Xeon).", "r²SCAN relaxation, 128 runs (165 atoms): 113 to 1,138 s each on 16 vCPUs (AMD EPYC, Intel Xeon).", "HSE06 single point, 4 runs (165 atoms): 720 to 931 s each on 16 vCPUs (Intel Xeon)."]}